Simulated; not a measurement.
{"formula": "ZrTiS4", "space_group": "P2/m", "property": "spin–orbit splittings at the band edges", "method": {"name": "r²SCAN with spin–orbit coupling", "program": "dft", "known_error": "In our tests on 11 semiconductors with no atom heavier than tellurium, r²SCAN's split-off energies were typically 5% under the measured ones (in Carrier and Wei, arXiv:cond-mat/0403409), while its gaps are usually too narrow, and its spin splittings have had only one test against measurement (Sakano et al., arXiv:1205.3005)."}, "notes": ["The bands, and so the gap, were made self-consistent with spin–orbit coupling, with no atom moved.", "The crystal has an inversion, which with time reversal keeps every level twofold, so no band's spins are split.", "Coordinates of k are in the reciprocal axes of the conventional cell."], "caution": "The crystal's structure or ground state is in some doubt; see the notes after the results.", "values": {"r²SCAN_gap_without_the_coupling_eV": 0.52, "r²SCAN_gap_with_the_coupling_eV": 0.51, "valence_top_at": "Γ", "conduction_bottom_at": "zone-boundary point k = (0.5, 0.5, −0.5)", "valence_spin_splitting_meV": 0, "valence_spin_splitting_coefficient_α_eV_Å": 0, "conduction_spin_splitting_meV": 0, "conduction_spin_splitting_coefficient_α_eV_Å": 0}, "structure": {"cell": {"a": 6.149, "b": 3.549, "c": 5.79, "beta": 90.11}, "sites": [["Zr", "1a", 0, 0, 0], ["Ti", "1e", 0.5, 0.5, 0], ["S", "2m", 0.3467, 0, 0.2418], ["S", "2n", 0.1799, 0.5, 0.7504]], "relaxed_in": "r²SCAN+rVV10", "starting_structure": "a calculated one from the Alexandria database"}, "ground_state": {"method": "r²SCAN+rVV10", "program": "dft", "energy_above_hull_meV_per_atom": 23, "magnetic_order": "none"}, "notes_on_the_results": {"notes": ["Without the coupling, neither edge is a threefold level that lies clear of the other bands, so no split-off energy is given.", "The remaining notes are on the crystal's structure and ground state.", "At its size, the gap in r²SCAN+rVV10 is typically 20 to 40% too narrow, by our tests, and can be under half the real one."]}, "run_times": {"this_property": ["r²SCAN single point, 2 runs (6 atoms): 6 s (72 k-points) and 11 s (288 k-points) on 4 vCPUs (AMD EPYC).", "r²SCAN single point with band energies (6 atoms, 168 k-points, bands at 291 k-points): 6 s on 16 vCPUs (AMD EPYC).", "r²SCAN single point with band energies, 2 runs (6 atoms, 168 k-points): 11 s (bands at 10 k-points) and 12 s (bands at 66 k-points) on 4 vCPUs (AMD EPYC).", "r²SCAN+SOC single point with band energies (6 atoms, 120 k-points, with a search for the band edges over many further k-points): 7 s on 16 vCPUs (AMD EPYC).", "Together these used 6.1 vCPU-minutes."]}}